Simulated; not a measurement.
{"formula": "Ba3Al2P4", "space_group": "Pnma", "property": "band gap", "method": {"name": "HSE06, without phonons or spin–orbit coupling, but for the values that name the coupling", "program": "dft", "known_error": "In our tests on 150 semiconductors to which it gave 1 to 4 eV, HSE06 missed the measured gap by 0.3 eV on average, and was up to about 1 eV too narrow in ionic ones."}, "notes": ["Coordinates of k are in the reciprocal axes of the conventional cell."], "structure": {"cell": {"a": 7.264, "b": 11.532, "c": 11.602}, "sites": [["Ba", "4c", 0.0963, 0.25, 0.2341], ["Ba", "8d", 0.0784, 0.0772, 0.8614], ["Al", "8d", 0.0582, 0.125, 0.536], ["P", "4c", 0.3074, 0.25, 0.4721], ["P", "4c", 0.4096, 0.25, 0.8308], ["P", "8d", 0.1531, 0.5568, 0.6128]], "relaxed_in": "r²SCAN+rVV10", "starting_structure": "a calculated one from the Materials Project"}, "values": {"band_gap_eV": 2.0, "gap_type": "direct", "valence_top_at": "Γ", "conduction_bottom_at": "Γ", "least_direct_gap_eV": 2.0, "band_gap_with_spin_orbit_eV": 2.0}, "ground_state": {"method": "r²SCAN+rVV10", "program": "dft", "energy_above_hull_meV_per_atom": 0, "band_gap_eV": 1.56, "magnetic_order": "none"}, "notes_on_the_results": {"notes": ["The valence bands are as high at a point near k = (0, 0, 0.32), to within 0.01 eV.", "Spin–orbit coupling doesn't change the gap in r²SCAN on this structure, and so is taken not to change HSE06's.", "The remaining notes are on the crystal's structure and ground state.", "An estimate puts this formula's other structure higher. It rests on a stored DFT result in the DFT code's r²SCAN, shifted by a fit to the scale of the DFT code's r²SCAN+rVV10. Only the shift depends on a structure that a learned potential relaxed."]}, "run_times": {"this_property": ["HSE06 single point with band energies (36 atoms, 8 k-points, bands at 1 k-point): 32 s on 32 vCPUs (AMD EPYC).", "r²SCAN single point (36 atoms, 12 k-points): 25 s on 4 vCPUs (AMD EPYC).", "r²SCAN single point (36 atoms, 54 k-points): 16 s on 16 vCPUs (AMD EPYC).", "r²SCAN single point with band energies, 2 runs (36 atoms, 12 k-points): 14 s (bands at 12 k-points) and 33 s (bands at 47 k-points) on 16 vCPUs (AMD EPYC).", "r²SCAN+SOC single point with band energies (36 atoms, 12 k-points, with a search for the band edges over many further k-points): 67 s on 16 vCPUs (AMD EPYC).", "Together these used 53 vCPU-minutes.", "Of these, the runs added for a study of the band edges with spin–orbit coupling (methods run: r²SCAN, r²SCAN+SOC) used 36 vCPU-minutes.", "A calculation may also rest on runs that weren't added for it."]}}